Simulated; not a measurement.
{"material": "amorphous Sc₂O₃", "defect": "interstitial Cu", "method": "These results are calculated by density functional theory, in the hybrid HSE06 unless a key names another functional. The film is modelled by 6 periodic cells, with no surface, which were chosen from 11 for a low energy and a wide gap. First the learned potential PET-MAD-S 1.6 quenched them from the melt at about 300 K/ps, with springs to keep hot anions from pairing. r²SCAN then aged each by keeping whichever of over 100 local disturbances lowered it, and r²SCAN+rVV10 relaxed it to zero stress. Plain r²SCAN then relaxed its atoms once more. Each site is a random hollow of a cell. The film only relaxes about the defect, and isn't melted or annealed with it, so an impurity that was there during growth may be bonded otherwise. The search can move the defect by a bond or more, and to another place at each charge. Our plane-wave PAW DFT code relaxed each charge at fixed volume and spin, first in r²SCAN (500 eV) from distorted starts and from the neighbouring charges' structures, and then in HSE06 (450 eV) from the best of those, at Γ. Spin–orbit coupling and zero-point motion are left out. Charged cells have Kumagai and Oba's correction, and vertical levels that of Gake et al., both in our own code, with the film's dielectric constants from perturbation theory in r²SCAN, at Γ in one to three of its cells.", "known_error": "In our tests, mostly on vacancies, H and main-group guests in oxides and nitrides, a site's thermodynamic level in HSE06 moved by 0.05 eV in VASP at the same structures (root mean square), by 0.2 in a cell four times as large, and by 0.2 with 60% more starts, which moved a mean of six sites by 0.1. Most hardly moved, and a few by 1 eV or more. Those starts moved HSE06's vertical levels by 0.4 eV, and formation energies in both HSE06 and r²SCAN by 0.2, apart from two sites in Si₃N₄. Where we compared them, HSE06's gaps of such cells lay from about 1.5 eV under measured ones (SiO₂ and AlN) to about 1 over (Nb₂O₅), so whether a level near an edge is in a real film's gap isn't settled.", "check_against_measurements": "In HSE06, eleven vertical levels in amorphous oxides were 0.9 eV from measured absorption, photoemission and detrapping energies (root mean square), which misses our bar of 0.6, though an absorption also has the attraction that these leave out. The error in a change was 1.2 eV, against 2.1 for predicting none. HSE06's thermodynamic levels in two silicate glasses failed against redox potentials in melts: under 80% of pairs were in order, and changes were worse than predicting none. A melt compensates each charge and these cells don't, and the errors follow the defect's charge, by about 1 eV for each unit.", "definitions": "A level is the Fermi level at which two relaxed charges are equal in energy, whatever barrier lies between them. A vertical level keeps the atoms of its first charge, and has no attraction between electron and hole. Each method's edges are its own highest filled and lowest empty levels of the same cell with nothing added. They can be tail states, and they and the film's own traps can lie on the miscoordinated atoms that a fast quench leaves. U is the level at which a charge gains an electron less that at which it loses one. It is given only at sites where every carrier is on or beside the defect, and the spin on the Cu changes in both steps with no bond between anions made or broken, so its mean needn't be the difference of the mean levels. A carrier counts as spread if under about half of it lies in a sphere of 15 atoms' volume. So small a cell can't hold a shallow, hydrogen-like state. A state with no unpaired electron is spin-restricted. Each method has its own state of each charge, which is the lowest that it found, except that one with a spread carrier has to be 0.7 eV lower to count, and one with a carrier trapped elsewhere 0.5 eV. Charges that weren't tried can be lower, as the film itself can trap further carriers. A bond is any contact within 0.45 Å of the covalent radii's sum that no third atom bridges at over 80°. Formation energies have the Fermi level at the method's own valence edge, and exchange atoms with fcc Cu. They leave out what the glass itself gained, where undoing the defect shows a gain. If the Cu held all the change, its formal valence would be the charge. An atom's spin or share is that in its Voronoi cell.", "charges_tried": ["+3", "+2", "+1", "0", "−1"], "site": "3 of 6", "place_angstrom": [10.6, 2.56, 0.34], "the_host_cells_atoms_by_number_of_bonds_in_r2scan": {"O": {"3": 7, "4": 50, "5": 6}, "Sc": {"5": 7, "6": 29, "7": 6}}, "structure_before_relaxing_made_from_the_r2scan_host": {"lattice_angstrom": [[10.972, 0.239, -0.041], [0.236, 10.695, 0.01], [-0.048, 0.009, 10.808]], "positions_angstrom": {"O1": [4.18, 3.76, 8.28], "O2": [5.96, 6.38, 5.42], "O3": [0.23, 6.99, 4.33], "O4": [0.62, 2.57, 6.99], "O5": [9.85, 4.39, 8.11], "O6": [0.27, 7.98, 7.55], "O7": [0.22, 4.17, 4.36], "O8": [7.71, 6.17, 3.17], "O9": [1.71, 3.65, 9.35], "O10": [9.76, 1.34, 1.84], "O11": [8.09, -0.69, 7.94], "O12": [7.61, 0.47, 4.57], "O13": [7.88, 9.4, 2.67], "O14": [1.5, 1.31, 2.19], "O15": [1.94, 10.64, 6.9], "O16": [4.22, 0.92, 4.02], "O17": [9.3, 4.05, 2.15], "O18": [-0.25, 9.26, 2.39], "O19": [7.07, 4.14, 0.46], "O20": [6.58, 1.28, 6.84], "O21": [6.93, 5.18, 7.94], "O22": [2.82, 6.62, 3.83], "O23": [0.93, 1.33, 10.35], "O24": [1.37, 5.54, 7.01], "O25": [4.03, 7.01, 0.28], "O26": [11.72, 9.63, -0.66], "O27": [4.0, 6.42, 8.24], "O28": [6.54, 8.11, 7.61], "O29": [1.69, 6.77, 1.56], "O30": [8.19, 8.28, 5.46], "O31": [10.54, 9.99, 5.22], "O32": [5.22, 7.27, 2.76], "O33": [5.82, 3.65, 5.78], "O34": [2.28, 9.43, 1.46], "O35": [6.67, 1.41, 1.3], "O36": [9.64, 6.09, 6.08], "O37": [5.17, 10.01, 1.73], "O38": [3.79, 4.3, 0.58], "O39": [10.69, 11.37, 8.3], "O40": [10.3, 1.82, 4.45], "O41": [3.21, 4.38, 5.56], "O42": [4.7, 4.45, 3.07], "O43": [3.5, 8.24, 6.4], "O44": [3.96, 1.74, 12.04], "O45": [5.71, 9.26, 9.97], "O46": [1.3, 6.37, 9.72], "O47": [8.92, 2.56, 9.82], "O48": [8.96, 7.36, 8.43], "O49": [3.56, 0.89, 9.41], "O50": [3.49, 1.9, 6.35], "O51": [9.5, 5.49, 10.38], "O52": [1.06, 3.85, 1.47], "O53": [8.34, 4.19, 4.85], "O54": [7.43, 7.45, 0.47], "O55": [6.28, 1.52, 9.4], "O56": [2.64, -1.31, 4.02], "O57": [9.92, 6.72, 1.88], "O58": [9.0, 9.52, 10.46], "O59": [2.86, 8.79, 9.02], "O60": [5.72, 9.3, 4.69], "O61": [5.0, 10.31, 7.2], "O62": [8.97, 2.26, 6.78], "O63": [6.28, 2.6, 3.51], "Sc64": [11.25, 5.75, 11.49], "Sc65": [3.24, 5.11, 9.64], "Sc66": [3.38, 10.79, 2.51], "Sc67": [5.12, 5.11, 7.04], "Sc68": [10.87, 2.71, 8.92], "Sc69": [2.15, 8.03, 10.79], "Sc70": [1.43, 8.18, 3.07], "Sc71": [5.54, 8.17, 0.94], "Sc72": [7.47, 2.34, 5.36], "Sc73": [6.38, 11.13, 3.12], "Sc74": [3.35, -0.17, 5.74], "Sc75": [2.03, 10.66, 8.92], "Sc76": [9.13, 8.59, 1.39], "Sc77": [4.24, 7.82, 4.6], "Sc78": [8.17, 4.42, 9.31], "Sc79": [-0.04, 2.64, 2.84], "Sc80": [10.2, 9.48, 8.8], "Sc81": [10.64, 6.22, 8.31], "Sc82": [-0.76, 7.9, 5.8], "Sc83": [5.21, 0.51, -0.06], "Sc84": [6.48, 4.84, 4.14], "Sc85": [7.56, 8.52, 9.39], "Sc86": [4.33, 2.88, 4.68], "Sc87": [2.22, 7.37, 7.64], "Sc88": [1.61, 5.48, 4.97], "Sc89": [9.98, 3.91, 6.11], "Sc90": [9.64, 5.66, 3.78], "Sc91": [8.02, 1.26, 8.33], "Sc92": [7.74, 6.69, 6.81], "Sc93": [9.41, 0.14, 3.63], "Sc94": [11.11, 11.64, 6.27], "Sc95": [8.35, 2.48, 0.98], "Sc96": [6.69, -0.76, 6.32], "Sc97": [8.23, 5.66, 1.2], "Sc98": [5.38, 3.2, 1.54], "Sc99": [2.4, 3.46, 7.21], "Sc100": [3.68, 5.93, 2.04], "Sc101": [4.72, 8.59, 8.21], "Sc102": [2.25, 2.61, 11.27], "Sc103": [7.01, 8.0, 3.85], "Sc104": [4.85, 1.64, 7.94], "Sc105": [0.61, 10.67, 1.03], "Cu106": [10.6, 2.56, 0.34]}}, "gap_in_hse06_ev": 5.31, "gap_in_r2scan_ev": 3.99, "levels": [{"charges": "+3/+2", "above_valence_edge_in_hse06_ev": 0.89, "below_conduction_edge_in_hse06_ev": 4.42, "above_valence_edge_in_r2scan_ev": 0.49}, {"charges": "+2/+1", "above_valence_edge_in_hse06_ev": 2.05, "below_conduction_edge_in_hse06_ev": 3.26, "above_valence_edge_in_r2scan_ev": 1.27}, {"charges": "+1/0", "above_valence_edge_in_hse06_ev": 4.65, "below_conduction_edge_in_hse06_ev": 0.66, "above_valence_edge_in_r2scan_ev": 3.7, "notes_on_hse06": ["Here the spin changes on the atoms beside the Cu, and hardly on the Cu itself."]}, {"charges": "0/−1", "above_valence_edge_in_hse06_ev": 4.25, "below_conduction_edge_in_hse06_ev": 1.06, "above_valence_edge_in_r2scan_ev": 3.48, "notes_on_hse06": ["Here the spin changes on the atoms beside the Cu, and hardly on the Cu itself."]}, {"charges": "+1/−1", "above_valence_edge_in_hse06_ev": 4.45, "below_conduction_edge_in_hse06_ev": 0.86, "above_valence_edge_in_r2scan_ev": 3.59}], "vertical_levels": [{"from_charge": "+3", "to_charge": "+2", "above_valence_edge_in_hse06_ev": 2.17, "below_conduction_edge_in_hse06_ev": 3.14}, {"from_charge": "+2", "to_charge": "+3", "above_valence_edge_in_hse06_ev": -0.4, "below_conduction_edge_in_hse06_ev": 5.71, "notes_on_hse06": ["Here it lies within the valence band."]}, {"from_charge": "+2", "to_charge": "+1", "above_valence_edge_in_hse06_ev": 3.58, "below_conduction_edge_in_hse06_ev": 1.73}, {"from_charge": "+1", "to_charge": "+2", "above_valence_edge_in_hse06_ev": 0.71, "below_conduction_edge_in_hse06_ev": 4.6}, {"from_charge": "−1", "to_charge": "0", "above_valence_edge_in_hse06_ev": 2.89, "below_conduction_edge_in_hse06_ev": 2.42}], "u_by_charge_in_hse06_ev": {"+2": 1.15}, "states_in_hse06": [{"charge": "+3", "unpaired_electrons": 0, "carriers": "on or beside the defect", "lowest_of_the_charges_tried_at_fermi_levels": "below 0.89 eV", "formation_energy_in_r2scan_ev": -2.64, "correction_included_in_hse06_ev": 1.08, "bonds_of_the_added_Cu": "O at 1.77, O at 1.79, O at 1.86, O at 1.93 Å", "other_minima": [{"uncorrected_energy_over_this_in_hse06_ev": 0.43, "unpaired_electrons": 2}], "unpaired_electrons_tried_in_either_method": [0, 2], "starts": {"HSE06": 2, "r²SCAN": 21}, "largest_force_ev_per_angstrom": 0.013, "relaxed_positions_of_atoms_that_moved_over_0.15_angstrom": {"O10": [9.64, 1.37, 1.72], "O12": [7.54, 0.58, 4.49], "O16": [4.33, 1.02, 3.95], "O17": [9.66, 4.38, 2.14], "O18": [-0.21, 9.36, 2.51], "O19": [7.29, 3.97, 0.96], "O23": [0.97, 1.18, 10.29], "O25": [3.91, 6.91, 0.31], "O26": [11.12, 9.15, -0.22], "O31": [10.38, 10.01, 5.3], "O32": [5.3, 6.97, 2.78], "O33": [5.81, 3.73, 5.6], "O35": [6.48, 1.21, 1.38], "O36": [9.45, 6.0, 5.92], "O37": [5.09, 9.82, 1.73], "O40": [10.54, 1.74, 4.35], "O41": [3.25, 4.48, 5.73], "O42": [4.44, 4.25, 3.11], "O45": [5.56, 9.14, 9.97], "O47": [8.92, 2.48, 9.63], "O52": [1.23, 3.88, 1.47], "O53": [8.6, 3.92, 4.42], "O55": [6.42, 1.35, 9.5], "O57": [9.89, 6.91, 1.83], "O58": [8.64, 10.07, 10.48], "O59": [2.66, 8.83, 9.04], "O62": [8.99, 2.28, 6.62], "O63": [6.59, 3.01, 3.3], "Sc71": [5.47, 8.02, 0.92], "Sc73": [6.36, 10.83, 3.11], "Sc75": [2.13, 10.75, 8.76], "Sc76": [9.34, 8.78, 1.24], "Sc81": [10.63, 6.24, 8.46], "Sc83": [5.11, 0.37, -0.06], "Sc84": [6.13, 5.09, 3.99], "Sc85": [7.46, 8.66, 9.35], "Sc86": [4.18, 2.92, 4.77], "Sc90": [9.76, 5.79, 3.79], "Sc91": [8.08, 1.24, 8.13], "Sc95": [8.13, 1.32, 0.34], "Sc97": [8.28, 5.87, 1.14], "Sc100": [3.53, 5.8, 2.04], "Cu106": [8.13, 3.59, 2.65]}}, {"charge": "+2", "unpaired_electrons": 1, "carriers": "on or beside the defect", "lowest_of_the_charges_tried_at_fermi_levels": "above 0.89 eV and below 2.05 eV", "formation_energy_in_r2scan_ev": -2.15, "correction_included_in_hse06_ev": 0.61, "bonds_of_the_added_Cu": "O at 1.86, O at 1.88, O at 2.06, O at 2.23 Å", "atoms_with_most_spin": [{"atom": "Cu106", "spin": 0.66}, {"atom": "O53", "spin": 0.12, "from_the_added_atom_angstrom": 2.1, "bonds": "Cu at 2.06, Sc at 2.11, Sc at 2.21, Sc at 2.29, Sc at 2.31 Å"}], "unpaired_electrons_tried_in_either_method": [1], "starts": {"HSE06": 1, "r²SCAN": 18}, "largest_force_ev_per_angstrom": 0.009, "relaxed_positions_of_atoms_that_moved_over_0.15_angstrom": {"O10": [9.62, 1.38, 1.72], "O17": [9.65, 4.4, 2.18], "O18": [-0.21, 9.36, 2.5], "O19": [7.21, 4.08, 0.74], "O23": [0.96, 1.19, 10.29], "O26": [11.12, 9.14, -0.22], "O35": [6.5, 1.24, 1.3], "O36": [9.49, 6.06, 6.03], "O40": [10.42, 1.78, 4.34], "O45": [5.55, 9.18, 9.96], "O47": [8.92, 2.45, 9.63], "O53": [8.41, 4.07, 4.57], "O55": [6.41, 1.35, 9.46], "O57": [9.89, 6.92, 1.85], "O58": [8.65, 10.06, 10.45], "O59": [2.65, 8.84, 9.04], "O63": [6.54, 2.71, 3.34], "Sc69": [2.01, 7.97, 10.82], "Sc75": [2.12, 10.75, 8.75], "Sc76": [9.34, 8.76, 1.22], "Sc81": [10.59, 6.23, 8.45], "Sc83": [5.1, 0.41, -0.06], "Sc84": [6.35, 4.98, 4.12], "Sc85": [7.45, 8.67, 9.36], "Sc91": [8.07, 1.22, 8.13], "Sc95": [8.15, 1.28, 0.3], "Sc97": [8.25, 5.85, 1.17], "Cu106": [8.15, 3.41, 2.65]}}, {"charge": "+1", "unpaired_electrons": 0, "carriers": "on or beside the defect", "lowest_of_the_charges_tried_at_fermi_levels": "above 2.05 eV and below 4.45 eV", "formation_energy_in_r2scan_ev": -0.88, "correction_included_in_hse06_ev": 0.23, "bonds_of_the_added_Cu": "O at 1.88, O at 1.89, Sc at 3.03 Å", "unpaired_electrons_tried_in_either_method": [0, 2], "starts": {"HSE06": 1, "r²SCAN": 21}, "largest_force_ev_per_angstrom": 0.012, "relaxed_positions_of_atoms_that_moved_over_0.15_angstrom": {"O10": [9.67, 1.32, 1.71], "O13": [8.03, 9.49, 2.62], "O15": [1.98, 10.7, 6.76], "O17": [9.49, 4.34, 2.23], "O19": [7.01, 4.27, 0.42], "O23": [0.98, 1.17, 10.31], "O26": [11.13, 9.12, -0.2], "O35": [6.51, 1.33, 1.29], "O36": [9.65, 6.16, 6.3], "O39": [10.81, 11.28, 8.27], "O41": [3.09, 4.28, 5.47], "O45": [5.56, 9.22, 9.96], "O47": [8.93, 2.44, 9.67], "O48": [8.96, 7.51, 8.6], "O54": [7.46, 7.61, 0.46], "O55": [6.42, 1.34, 9.46], "O57": [9.88, 6.88, 1.86], "O58": [8.67, 10.06, 10.45], "O59": [2.67, 8.85, 9.04], "O63": [6.45, 2.61, 3.45], "Sc75": [2.12, 10.76, 8.75], "Sc76": [9.35, 8.73, 1.23], "Sc78": [8.15, 4.33, 9.44], "Sc85": [7.47, 8.68, 9.39], "Sc91": [8.1, 1.21, 8.16], "Sc95": [8.19, 1.26, 0.32], "Sc103": [7.11, 8.09, 3.73], "Cu106": [8.06, 3.2, 2.64]}}, {"charge": "0", "unpaired_electrons": 1, "carriers": "on or beside the defect", "formation_energy_in_r2scan_ev": 2.82, "bonds_of_the_added_Cu": "O at 1.89, O at 1.93, Sc at 2.75, Sc at 3.08 Å", "atoms_with_most_spin": [{"atom": "Sc84", "spin": 0.21, "from_the_added_atom_angstrom": 2.7, "bonds": "O at 2.07, O at 2.09, O at 2.15, O at 2.16, O at 2.21, O at 2.50, Cu at 2.75 Å"}, {"atom": "Sc98", "spin": 0.16, "from_the_added_atom_angstrom": 2.8, "bonds": "O at 2.14, O at 2.14, O at 2.15, O at 2.22, O at 2.23, O at 2.36 Å"}, {"atom": "Sc97", "spin": 0.16, "from_the_added_atom_angstrom": 2.9, "bonds": "O at 2.11, O at 2.14, O at 2.15, O at 2.16, O at 2.18, O at 2.19 Å"}, {"atom": "Cu106", "spin": 0.13}], "unpaired_electrons_tried_in_either_method": [1], "starts": {"HSE06": 1, "r²SCAN": 19}, "largest_force_ev_per_angstrom": 0.037, "relaxed_positions_of_atoms_that_moved_over_0.15_angstrom": {"O8": [7.8, 6.3, 3.25], "O10": [9.67, 1.31, 1.68], "O13": [8.03, 9.48, 2.62], "O15": [1.98, 10.69, 6.74], "O17": [9.48, 4.31, 2.22], "O19": [6.99, 4.23, 0.22], "O23": [0.97, 1.16, 10.29], "O26": [11.14, 9.11, -0.22], "O35": [6.53, 1.34, 1.29], "O36": [9.62, 6.16, 6.26], "O39": [10.81, 11.26, 8.25], "O45": [5.56, 9.21, 9.97], "O47": [8.94, 2.44, 9.64], "O48": [8.95, 7.51, 8.59], "O55": [6.43, 1.31, 9.45], "O58": [8.67, 10.04, 10.46], "O59": [2.66, 8.85, 9.03], "Sc75": [2.12, 10.76, 8.73], "Sc76": [9.32, 8.69, 1.23], "Sc84": [6.43, 4.98, 4.07], "Sc85": [7.46, 8.67, 9.39], "Sc91": [8.1, 1.22, 8.14], "Sc95": [8.19, 1.26, 0.3], "Sc98": [5.49, 3.3, 1.44], "Sc103": [7.11, 8.1, 3.76], "Cu106": [8.0, 3.22, 2.67]}}, {"charge": "−1", "unpaired_electrons": 0, "carriers": "on or beside the defect", "lowest_of_the_charges_tried_at_fermi_levels": "above 4.45 eV", "formation_energy_in_r2scan_ev": 6.3, "correction_included_in_hse06_ev": -0.1, "bonds_of_the_added_Cu": "O at 2.14, O at 2.25, O at 2.28, Sc at 2.57, Sc at 2.58, Sc at 2.74, Sc at 3.02 Å", "other_minima": [{"uncorrected_energy_over_this_in_hse06_ev": 0.35, "unpaired_electrons": 0}], "unpaired_electrons_tried_in_either_method": [0], "starts": {"HSE06": 2, "r²SCAN": 20}, "largest_force_ev_per_angstrom": 0.04, "relaxed_positions_of_atoms_that_moved_over_0.15_angstrom": {"O5": [9.91, 4.37, 8.29], "O7": [0.16, 4.25, 4.61], "O9": [1.85, 3.53, 9.35], "O10": [9.55, 1.16, 1.57], "O11": [8.15, -0.71, 7.76], "O13": [8.05, 9.53, 2.58], "O15": [1.96, 10.69, 6.71], "O17": [9.79, 4.49, 2.29], "O18": [-0.15, 9.36, 2.52], "O23": [1.16, 1.07, 10.26], "O25": [3.81, 6.85, 0.4], "O26": [11.1, 9.17, -0.21], "O29": [1.46, 6.77, 1.58], "O32": [5.38, 7.33, 2.84], "O35": [6.44, 1.32, 1.29], "O36": [9.65, 6.17, 6.36], "O38": [3.86, 4.17, 0.48], "O40": [10.41, 1.79, 4.3], "O41": [3.09, 4.24, 5.42], "O45": [5.49, 9.15, 9.97], "O46": [1.39, 6.31, 9.6], "O47": [8.86, 2.41, 9.68], "O48": [8.94, 7.53, 8.61], "O49": [3.67, 0.83, 9.23], "O51": [9.42, 5.63, 10.47], "O52": [1.69, 4.17, 2.06], "O54": [7.31, 7.54, 0.45], "O55": [6.42, 1.24, 9.44], "O57": [9.77, 6.96, 1.92], "O58": [8.6, 9.96, 10.41], "O59": [2.68, 8.83, 9.04], "O62": [9.04, 2.25, 6.62], "Sc64": [11.03, 5.54, 11.82], "Sc67": [5.25, 5.12, 7.15], "Sc68": [10.99, 2.71, 9.03], "Sc69": [1.96, 7.92, 10.81], "Sc71": [5.34, 8.05, 0.96], "Sc75": [2.16, 10.72, 8.71], "Sc76": [9.42, 8.78, 1.24], "Sc78": [8.18, 4.36, 9.5], "Sc79": [0.24, 2.84, 3.02], "Sc81": [10.56, 6.27, 8.44], "Sc83": [5.03, 0.41, -0.08], "Sc84": [6.4, 4.96, 4.18], "Sc85": [7.4, 8.61, 9.43], "Sc89": [9.98, 4.03, 6.26], "Sc91": [8.13, 1.23, 8.1], "Sc95": [8.04, 1.14, 0.25], "Sc97": [8.13, 5.84, 1.22], "Sc100": [3.27, 5.57, 2.01], "Sc103": [7.13, 8.11, 3.67], "Cu106": [10.18, 2.97, 0.64]}}]}